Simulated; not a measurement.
{"formula": "TbMnO3", "space_group": "Pnma", "property": "the optical frequencies, with the atoms that move in each", "method": {"name": "lattice dynamics at Γ, starting from the crystal as relaxed in vdW-DF2", "program": "VASP 6.6.1", "run_in": "vdW-DF2", "as_run": ["VASP calculated the vibrations at Γ from displacements in vdW-DF2, for the relaxed crystal, in its magnetic order and averaged over that order's domains."], "in_general": "The harmonic frequencies at the zone centre of the primitive cell are calculated in the ground state's own method and magnetic order, for a metal or an insulator. They leave out the longitudinal shift, anharmonicity and the rest of the zone, so they can't show that a crystal is stable. Against 15 or more crystals' measurements, r²SCAN's and HSE06's highest frequency was typically 2 or 3% off, more if soft. Our DFT code gives the force constants, or VASP the forces on displaced atoms, from which our own scripts take them. The scripts impose the crystal's symmetry and the acoustic sum rule, and find the modes.", "caveats": ["Our PAW files hold the 4f electrons of Tb in the core, as those of a trivalent ion, so its 4f moments and levels are left out unless a method treats that shell by name."]}, "notes": ["VASP calculated the vibrations at Γ from displacements in vdW-DF2, for the relaxed crystal, in its magnetic order and averaged over that order's domains."], "structure": {"cell": {"a": 6.067, "b": 7.487, "c": 5.403}, "sites": [["Tb", "4c", 0.0875, 0.25, 0.4835], ["Mn", "4a", 0, 0, 0], ["O", "4c", 0.4627, 0.25, 0.6124], ["O", "8d", 0.1668, 0.553, 0.7028]], "relaxed_in": "vdW-DF2", "starting_structure": "a measured one from the Crystallography Open Database"}, "values": {"lowest_optical_vibration_at_Γ_in_cm⁻¹": 60, "highest_vibration_at_Γ_without_the_longitudinal_shift_in_cm⁻¹": 593}, "notes_on_the_results": {"notes": ["Optical vibrations at Γ in cm⁻¹, each with the element that has the largest share of its kinetic energy: 60 (72% Tb), 77 (71% Tb), 96 (61% Tb), 106 (97% Tb), 107 (98% Tb), 130 (98% Tb), 132 (96% Tb), 147 (51% Mn), 152 (95% Tb), 152 (59% Mn), 157 (99% Tb), 165 (52% Mn), 166 (67% Mn), 171 (65% Mn), 184 (36% Mn), 185 (63% Mn), 220 (51% O), 226 (61% Mn), 231 (52% Mn), 263 (46% Mn), 264 (99% O), 270 (97% O), 285 (52% O), 296 (65% O), 299 (99% O), 300 (99% O), 300 (95% O), 304 (50% O), 304 (89% O), 308 (98% O), 311 (99% O), 324 (51% Mn), 326 (98% O), 344 (69% O), 349 (97% O), 356 (100% O), 359 (75% Mn), 369 (88% O), 420 (100% O), 428 (100% O), 434 (100% O), 444 (86% O), 452 (100% O), 463 (71% O), 475 (90% O), 475 (68% O), 477 (76% O), 484 (100% O), 497 (97% O), 497 (100% O), 513 (75% O), 515 (89% O), 523 (91% O), 527 (81% O), 544 (100% O), 573 (100% O), 593 (99% O). In a polar crystal these are the transverse frequencies.", "Each element's frequency in cm⁻¹, if one of its atoms moved in every primitive cell, all in step, with the other atoms held, as a root mean square over sites and directions: Tb 139, Mn 280 and O 401. The root mean square of all the frequencies at Γ, with the three acoustic ones as zero, is 341 cm⁻¹."]}, "run_times": {"this_calculation": ["VASP, vdW-DF2 forces in one displaced cell for Γ phonons, 34 runs (40 atoms, 48 k-points, spin-polarised): 21 to 64 min each on 16 vCPUs, summing to 21 h."]}}